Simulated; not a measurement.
{"formula": "CaPd3Rh4O12", "space_group": "Im-3", "property": "magnetic ground state among collinear orders", "method": {"name": "r²SCAN", "program": "dft", "known_error": "On oxides and halides that come out as metals without a U in our tests, it told rightly whether a magnet has a net moment or is an antiferromagnet in 25 of 44, and gave moments to 32 of 38 that have no magnetic order. Its competing phases and elements may have used any of our builds. Put on one zero, their energies agreed within 0.13 meV per atom in nine of ten, but about one magnetic run in fifty ended in another state."}, "notes": ["The moments are spins alone, and a site's is that within a sphere whose radius is about 0.4 of its atom's shortest bond.", "Without a U, r²SCAN can turn an insulating oxide or halide with moments into a metal.", "r²SCAN can give a metal moments that are too large, or that the real one lacks, and can choose the wrong order."], "caution": "Some of these results are doubtful; see the notes after them.", "values": {"magnetic_order": "ferromagnetic", "kind_of_order_is_decided_in_this_method": true, "net_moment_μB_per_formula_unit": 2.1, "magnetisation_T": 0.12, "site_moments_μB": {"Pd": 0.05, "Rh": 0.23, "O": 0.06}, "spin_polarisation_at_fermi_level_percent": -62, "list_of_orders": [{"order": "parallel spins", "energy_meV_per_magnetic_atom": 0}, {"order": "spins opposed in 1/3 of the Rh–Rh pairs at 3.76 Å", "energy_meV_per_magnetic_atom": 9.0}, {"order": "no moments", "energy_meV_per_magnetic_atom": 14.8}]}, "structure": {"cell": {"a": 7.52}, "sites": [["Ca", "2a", 0, 0, 0], ["Pd", "6b", 0, 0.5, 0.5], ["Rh", "8c", 0.25, 0.25, 0.25], ["O", "24g", 0, 0.1751, 0.302]], "relaxed_in": "r²SCAN", "starting_structure": "a calculated one from the Alexandria database"}, "ground_state": {"method": "r²SCAN", "program": "dft", "energy_above_hull_meV_per_atom": 73}, "notes_on_the_results": {"notes": ["By their coarse meshes of k-points, the list's energies can be several meV off.", "The polarisation is averaged over about 0.1 eV, and is negative since it favours the minority spin.", "This is the lowest state found from 17 collinear starts. The list's distances and energies, per Rh, are from rougher runs with fewer k-points, on the structure relaxed from parallel spins. With the two compared states relaxed and with the full k-points, the best other state lies 8.9 meV per Rh higher."]}}